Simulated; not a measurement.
{"formula": "Cs6NbF12", "space_group": "R-3", "property": "magnetic ordering temperature, exchange couplings and magnons", "method": {"name": "r²SCAN linear response, with a classical Monte Carlo", "program": "The DFT code and UppASD 6.0.2"}, "notes": ["These values belong to the calculated collinear order, which may well not be the real one, and another order would have others.", "The spins are turned slightly, with all the electrons free to relax, and the energy is mapped on E = −Σ J e·e over pairs of unit vectors, so a positive J favours parallel spins.", "The Curie–Weiss temperature is much rougher than an ordering temperature, and can have the wrong sign where couplings compete.", "A coupling's neighbours are the number of such pairs that an atom of its first site has, on average.", "An element's sites are numbered as they come in the structure.", "The remaining notes are on the crystal's structure and ground state.", "r²SCAN can give a metal moments that are too large, or that the real one lacks, and can choose the wrong order."], "caution": "Some of these results are doubtful; see the notes after them.", "values": {"curie_temperature_K": 30, "mean_field_temperature_K": 95, "curie_weiss_temperature_K": 95, "model_keeps_the_order": true, "magnon_bandwidth_meV": 614, "spin_wave_stiffness_meV_Å2": 248, "exchange_stiffness_pJ_per_m": 0.18, "mean_spins_with_what_they_induce_μB": {"F2": 0.17}, "chief_couplings": [{"pair": "F2–F2", "distance_Å": 3.66, "neighbours": 2, "J_meV": 0.02}, {"pair": "F2–F2", "distance_Å": 3.69, "neighbours": 1, "J_meV": 0.9}, {"pair": "F2–F2", "distance_Å": 4.69, "neighbours": 2, "J_meV": 0.29}, {"pair": "F2–F2", "distance_Å": 4.77, "neighbours": 2, "J_meV": 1.3}, {"pair": "F2–F2", "distance_Å": 5.51, "neighbours": 2, "J_meV": 11.8}, {"pair": "F2–F2", "distance_Å": 9.19, "neighbours": 2, "J_meV": -0.9}]}, "structure": {"cell": {"a": 12.73, "c": 11.662}, "sites": [["Cs", "18f", 0.0255, 0.2336, 0.6462], ["Nb", "3a", 0, 0, 0], ["F", "18f", 0.0172, 0.1305, 0.9062], ["F", "18f", 0.0187, 0.2252, 0.3967]], "relaxed_in": "r²SCAN", "starting_structure": "a calculated one from the Alexandria database"}, "ground_state": {"method": "r²SCAN", "program": "dft", "energy_above_hull_meV_per_atom": 100, "magnetic_order": "ferromagnetic", "kind_of_order_is_decided_in_this_method": false}, "notes_on_the_results": {"notes": ["No d or f shell in it has a moment of over 0.25 μB, so the model takes the atoms with the largest moments for its spins. Such moments needn't act as rigid spins, so its temperatures may be far off.", "An oxide or a halide without a gap is often a false metal, whose couplings can be far from the real crystal's.", "In this calculation it is a metal.", "All of one atom's couplings add up to: F2 +24.5 meV. The model fades them out between 12 and 24 Å, and each sum is of the faded ones, though the chief couplings are given whole.", "In the model this order is stable against every small turn, so no spiral, canting or other order lies lower.", "Moments this small change their size as they turn, which the model leaves out, so the temperatures may be wrong by a factor of two or more.", "The magnons are from linear spin-wave theory without anisotropy. Their stiffness is the geometric mean of three principal values that run from 28 to 730 meV Å². The higher magnons would be broadened by the electrons' spin flips. The model holds these small moments at a fixed size, so its magnons may be far off.", "The response is on a k-mesh of 160 points, with a smearing of 0.1 eV. The DFT code warned that this smearing is too wide for a gap on that mesh, so the couplings may be far from those at 0 K.", "A metal's distant couplings converge slowly. In our test on 142 metals of up to 16 atoms, by the force theorem, a k-mesh 1.5 times as fine, with the couplings faded out by 36 Å, changed the mean-field temperature by a median 1%. It changed those stiffnesses and magnon speeds that we would give as values by a median 3%, and one in ten by over 14%, and it reversed the order's stability against small turns in 9 of the metals.", "The remaining notes are on the crystal's structure and ground state.", "The magnetic order is undecided, since the lowest states are too close to rank with confidence.", "The ground state's Fermi level lies about 0.1 eV below a gap of about 3.2 eV, with 1 hole between them for every 19 atoms. The crystal's carriers and moments are those of holes in its anions' p bands. A functional without exact exchange spreads such holes too far, and so can a hybrid on the same symmetric structure. A real crystal would probably trap them, on single anions or in bonds between two, and not be a magnetic metal."]}, "run_times": {"this_property": ["r²SCAN single point with exchange couplings (19 atoms, 160 k-points, spin-polarised): 15 min on 16 vCPUs (Intel Xeon).", "UppASD, classical Heisenberg Monte Carlo temperature scan with the model's ground state and spin waves (6 spins and 1,851 couplings per cell, supercells of some thousands of spins): 2.8 min on 2 vCPUs (AMD EPYC).", "Together these used 4.0 vCPU-hours."]}}